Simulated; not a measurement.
{"material": "Ru(0001) on Pt₂Si(101) (ThH₂ structure)", "family": "metal films on silicides and a germanide", "design": {"metal": "Ru(0001)", "substrate": "Pt2Si(101)"}, "interface": "Ru(0001) on Pt₂Si(101) (ThH₂ structure)", "metal_structure": "hcp", "model": "A clean film on a clean face, at 0 K. It is strained to a common cell with at least six of its atoms to a layer, and never to a smaller one or a multiple of that, even where the two lattices match, so it usually meets the face at many different sites. The work of adhesion is the work to part them, or twice the metal's surface energy if that is less. The contact angle follows from it by the Young–Dupré equation.", "method": "r²SCAN+rVV10 with PAW at 450 eV, in the DFT code. The learned potential PET-MAD searched for the face's reconstruction and the film's placing, and DFT relaxed the lowest that it found, with the ceramic's lower half held and the film's outer layers rigid. There is no dipole correction. Each material's crystal and surface energy, and an insulator's band edges, were calculated once beforehand, and aren't among this design's timed runs.", "check_against_measurements": {"summary": "No measurement of wetting was found for these crystals, so the values are unchecked. On insulating oxides and halides, the same method's changes were 0.73 J/m² off, against 0.84 for predicting none.", "properties": {}}, "work_of_adhesion_J_per_m2": 3.59, "work_to_part_J_per_m2": 3.59, "work_to_part_before_sides_relax_J_per_m2": 3.95, "work_to_part_by_PET_MAD_J_per_m2": 2.77, "given_back_as_sides_relax_J_per_m2": {"film": 0.15, "ceramic": 0.21}, "contact_angle_degrees": 84, "metal_surface_energy_J_per_m2": 3.24, "ceramic_surface_energy_mean_of_both_faces_J_per_m2": 1.71, "first_layer_above_highest_ceramic_atom_angstrom": 2.03, "first_layer_to_nearest_ceramic_atom": {"Ru–Pt": {"least_angstrom": 2.52, "mean_angstrom": 2.72, "film_atoms": 9, "film_atoms_near_the_least": 6, "near_means_within_angstrom": 0.35}, "Ru–Si": {"least_angstrom": 2.62, "mean_angstrom": 2.99, "film_atoms": 9, "film_atoms_near_the_least": 6, "near_means_within_angstrom": 0.35}}, "in_the_top_angstrom_of_a_cell_of_the_bare_face": "1 Pt and 1 Si", "area_angstrom2": 56.0, "film_principal_strains": [0.0165, -0.0269], "angle_as_laid_between_film_shortest_in_plane_bond_and_face_shortest_repeat_degrees": 0.0, "k_mesh": [4, 4, 1], "crystals": ["Pt₂Si is indexed in I4/mmm, with a = 3.935 Å, c = 5.933 Å, as DFT relaxed it. It started from the Crystallography Open Database's entry 1539010, which PET-MAD relaxed first."], "structure_relaxed_by_PET_MAD": {"cell_angstrom": [[3.806, 6.887, 0.0], [-8.134, 0.0, 0.0], [0.0, 0.0, 27.474]], "elements": ["Pt", "Pt", "Pt", "Pt", "Si", "Si", "Si", "Si", "Pt", "Pt", "Pt", "Pt", "Pt", "Pt", "Pt", "Pt", "Si", "Si", "Si", "Si", "Pt", "Pt", "Pt", "Pt", "Pt", "Pt", "Pt", "Pt", "Si", "Si", "Si", "Si", "Pt", "Pt", "Pt", "Pt", "Ru", "Ru", "Ru", "Ru", "Ru", "Ru", "Ru", "Ru", "Ru", "Ru", "Ru", "Ru", "Ru", "Ru", "Ru", "Ru", "Ru", "Ru", "Ru", "Ru", "Ru", "Ru", "Ru", "Ru", "Ru", "Ru", "Ru", "Ru", "Ru", "Ru", "Ru", "Ru", "Ru", "Ru", "Ru", "Ru"], "positions_angstrom": [[-0.665, 2.613, 5.5], [-4.732, 2.613, 5.5], [1.238, 6.057, 5.5], [-2.829, 6.057, 5.5], [-2.668, 1.473, 6.004], [-6.735, 1.473, 6.004], [-0.765, 4.917, 6.004], [-4.832, 4.917, 6.004], [-0.567, 0.312, 6.941], [-4.634, 0.312, 6.941], [1.336, 3.756, 6.941], [-2.731, 3.756, 6.941], [-2.601, 1.436, 8.523], [-6.668, 1.436, 8.523], [-0.697, 4.88, 8.523], [-4.764, 4.88, 8.523], [-0.521, 0.288, 9.353], [-4.588, 0.288, 9.353], [1.382, 3.732, 9.353], [-2.685, 3.732, 9.353], [-0.616, 2.588, 10.167], [-4.691, 2.599, 10.172], [1.31, 6.019, 10.196], [-2.791, 6.033, 10.171], [-0.479, 0.347, 11.793], [-4.551, 0.274, 11.709], [1.351, 3.668, 11.796], [-2.632, 3.707, 11.751], [-0.488, 2.533, 13.541], [-4.616, 2.587, 12.684], [1.37, 5.992, 12.726], [-2.742, 5.985, 12.68], [-2.616, 1.405, 13.292], [-6.503, 1.35, 13.339], [-0.677, 4.932, 13.296], [-4.728, 4.864, 13.331], [-6.13, 8.664, 15.703], [-0.726, 8.681, 15.426], [-7.38, 6.348, 15.373], [-3.47, 8.685, 15.724], [-2.005, 6.361, 15.432], [-4.868, 10.945, 15.706], [-4.69, 6.37, 15.598], [0.543, 10.963, 15.575], [-2.161, 10.949, 15.605], [0.607, 9.415, 17.677], [-2.056, 9.407, 17.691], [-0.634, 7.118, 17.574], [-4.8, 9.418, 17.766], [-3.331, 7.103, 17.69], [1.887, 11.731, 17.678], [-6.072, 7.102, 17.681], [-0.81, 11.71, 17.65], [-3.516, 11.73, 17.685], [-6.133, 8.658, 19.846], [-0.71, 8.658, 19.846], [-7.402, 6.363, 19.846], [-3.422, 8.658, 19.846], [-1.979, 6.363, 19.846], [-4.864, 10.954, 19.846], [-4.691, 6.363, 19.846], [0.558, 10.954, 19.846], [-2.153, 10.954, 19.846], [0.616, 9.424, 21.974], [-2.095, 9.424, 21.974], [-0.653, 7.128, 21.974], [-4.806, 9.424, 21.974], [-3.364, 7.128, 21.974], [1.885, 11.719, 21.974], [-6.075, 7.128, 21.974], [-0.826, 11.719, 21.974], [-3.538, 11.719, 21.974]]}, "structure_relaxed_by_DFT": {"cell_angstrom": [[3.806, 6.887, 0.0], [-8.134, 0.0, 0.0], [0.0, 0.0, 27.474]], "elements": ["Pt", "Pt", "Pt", "Pt", "Si", "Si", "Si", "Si", "Pt", "Pt", "Pt", "Pt", "Pt", "Pt", "Pt", "Pt", "Si", "Si", "Si", "Si", "Pt", "Pt", "Pt", "Pt", "Pt", "Pt", "Pt", "Pt", "Si", "Si", "Si", "Si", "Pt", "Pt", "Pt", "Pt", "Ru", "Ru", "Ru", "Ru", "Ru", "Ru", "Ru", "Ru", "Ru", "Ru", "Ru", "Ru", "Ru", "Ru", "Ru", "Ru", "Ru", "Ru", "Ru", "Ru", "Ru", "Ru", "Ru", "Ru", "Ru", "Ru", "Ru", "Ru", "Ru", "Ru", "Ru", "Ru", "Ru", "Ru", "Ru", "Ru"], "positions_angstrom": [[-0.665, 2.613, 5.5], [-4.732, 2.613, 5.5], [1.238, 6.057, 5.5], [-2.829, 6.057, 5.5], [-2.668, 1.473, 6.004], [-6.735, 1.473, 6.004], [-0.765, 4.917, 6.004], [-4.832, 4.917, 6.004], [-0.567, 0.312, 6.941], [-4.634, 0.312, 6.941], [1.336, 3.756, 6.941], [-2.731, 3.756, 6.941], [-2.601, 1.436, 8.523], [-6.668, 1.436, 8.523], [-0.697, 4.88, 8.523], [-4.764, 4.88, 8.523], [-0.521, 0.288, 9.353], [-4.588, 0.288, 9.353], [1.382, 3.732, 9.353], [-2.685, 3.732, 9.353], [-0.61, 2.585, 10.142], [-4.683, 2.598, 10.173], [1.316, 6.016, 10.189], [-2.788, 6.027, 10.175], [-0.471, 0.363, 11.778], [-4.539, 0.264, 11.692], [1.347, 3.654, 11.777], [-2.604, 3.691, 11.743], [-0.481, 2.517, 13.504], [-4.6, 2.586, 12.676], [1.393, 5.978, 12.699], [-2.731, 5.968, 12.685], [-2.62, 1.383, 13.276], [-6.485, 1.342, 13.302], [-0.656, 4.933, 13.276], [-4.719, 4.858, 13.271], [-6.127, 8.659, 15.646], [-0.72, 8.658, 15.417], [-7.397, 6.349, 15.39], [-3.463, 8.671, 15.66], [-1.995, 6.352, 15.416], [-4.871, 10.931, 15.648], [-4.691, 6.342, 15.557], [0.516, 10.966, 15.529], [-2.148, 10.948, 15.558], [0.612, 9.41, 17.626], [-2.07, 9.405, 17.636], [-0.638, 7.11, 17.549], [-4.8, 9.41, 17.701], [-3.343, 7.099, 17.636], [1.886, 11.714, 17.626], [-6.07, 7.099, 17.63], [-0.815, 11.701, 17.598], [-3.52, 11.714, 17.63], [-6.138, 8.648, 19.753], [-0.716, 8.648, 19.753], [-7.407, 6.352, 19.753], [-3.427, 8.648, 19.753], [-1.984, 6.352, 19.753], [-4.869, 10.944, 19.753], [-4.696, 6.352, 19.753], [0.553, 10.944, 19.753], [-2.158, 10.944, 19.753], [0.611, 9.413, 21.881], [-2.1, 9.413, 21.881], [-0.658, 7.117, 21.881], [-4.811, 9.413, 21.881], [-3.369, 7.117, 21.881], [1.88, 11.709, 21.881], [-6.08, 7.117, 21.881], [-0.831, 11.709, 21.881], [-3.543, 11.709, 21.881]]}, "notes_on_the_results": {"warnings": ["The ceramic's top, from which the height is taken, is at its highest Si, and 0.29 Å above the bare face's. Of the atoms in its outer 1 Å, 1 of 4 Si has risen by 0.80 Å. The rest have kept their heights within 0.1 Å.", "The ceramic itself would cleave for less than the work of adhesion, at 3.42 J/m²."]}, "run_times": ["search of a film's placings with PET-MAD (72 atoms): 48 s on 16 vCPUs (AMD EPYC).", "r²SCAN+rVV10 relaxation of a slab, 5 runs (36 to 72 atoms): 41 to 273 s each on 16 vCPUs (AMD EPYC, Intel Xeon)."]}